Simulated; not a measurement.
{"formula": "Mg2SiO4", "space_group": "P-3m1", "property": "point defect", "of": {"defect": "Cl on O's site", "site": ["O", "6i", 0.1884, 0.8116, 0.2232]}, "method": {"name": "r²SCAN supercell at one k-point, searched from several starting structures in PBEsol, corrected for its size, and set against HSE06's band edges", "program": "VASP 6.6.1, with our DFT code for the band edges and the permittivity, and pydefect 0.10.1 for the correction", "known_error": "Twenty donors' levels were 0.15 eV from measured ones on average, but the seven deeper than 0.1 eV were 0.4 off and the worst 1.4; formation energies were 0.5 eV off for Schottky and Frenkel pairs, nearly all in halides, and a like calculation of neutral oxygen vacancies was 0.8 eV off."}, "notes": ["Charges from +1 to −1 were calculated, in a supercell of 84 atoms whose images lie 9.6 Å apart. There, at one mean-value k-point, away from Γ, VASP relaxed eleven defect structures with PBEsol, and then, with r²SCAN, the best at each charge that the defect held. A relaxation stops, often at its first step in the second functional, once it is predicted to gain under 4 meV more in the first or 8 meV in the second, and that gain is counted. One that runs out of steps may have up to 50 meV left. The size correction (after Kumagai and Oba) uses a static permittivity of 6.7 to 7.9 by axis. Of two sites it is on the one that is lowest at a charge of +1, by 2.11 eV in PBEsol. Its other charges were started only there, and on another site its levels may differ.", "The remaining notes are on the crystal's structure and ground state.", "A real form can lie above another if it is made at high pressure or temperature. DFT can also misrank two forms, as r²SCAN puts rutile above anatase, and hcp Co above bcc.", "The gap in r²SCAN is typically 20 to 30% too narrow, by our tests."], "caution": "Some of these results are doubtful; see the notes after them.", "structure": {"cell": {"a": 5.939, "c": 4.777}, "sites": [["Mg", "1a", 0, 0, 0], ["Mg", "3f", 0.5, 0, 0.5], ["Si", "2d", "1/3", "2/3", 0.073], ["O", "2d", "1/3", "2/3", 0.735], ["O", "6i", 0.1884, 0.8116, 0.2232]], "relaxed_in": "r²SCAN", "starting_structure": "a calculated one from the Materials Project"}, "values": {"host_band_gap_eV": 6.67, "stable_charges": null, "transition_levels": [{"charges": "+1/0", "above_valence_band_eV": null, "below_conduction_band_eV": null}, {"charges": "0/-1", "above_valence_band_eV": null, "below_conduction_band_eV": null}], "formation_energy_with_fermi_level_at_valence_band_top_eV": {"+1": -1.9, "0": null, "-1": 8.34}, "formation_energy_with_fermi_level_in_mid_gap_eV": 1.43, "growth_for_these_energies": {"favours_the_defect": "most", "chemical_potentials_from_elements_at_0_K_eV": {"Cl": -2.57, "O": -4.66}, "in_equilibrium_with": ["the phases into which the crystal would decompose, in its place", "elemental Si", "solid Mg₁₄Si₅O₂₄", "solid MgSiO₃ from the Materials Project", "solid MgCl₂ from the Materials Project"]}, "unpaired_electrons": {"+1": 0, "0": 1, "-1": 0}}, "ground_state": {"method": "r²SCAN", "program": "our DFT code", "energy_above_hull_meV_per_atom": 66, "magnetic_order": "none"}, "notes_on_the_results": {"notes": ["Aligned by the mean electrostatic potential, HSE06's valence-band top lies 0.87 eV below r²SCAN's, and its conduction-band bottom 0.18 eV above r²SCAN's, whose gap is 5.62 eV with the supercell's settings. Unless it is said below, a deep level stays put while those edges move, so its depth changes by that edge's shift.", "The charges' crossing (+1/−1) lies 5.12 eV above the valence-band top.", "At a charge of +1, it has 1 Si at 2.19 Å and 3 Mg at 2.39 Å, where O had 1 Si at 1.65 Å and 3 Mg at 2.09 to 2.21 Å, and lies 0.3 Å off the site. At a charge of −1, it has 3 Mg at 2.30 to 2.33 Å, where O had 1 Si at 1.65 Å and 3 Mg at 2.09 to 2.21 Å (of which 1 Si is now 3.16 Å away), and lies 0.6 Å off the site, and one Si atom has moved 0.9 Å away from the defect's site. At a charge of 0 the defect has the localised electron. 37% of its orbital is on one Si, with 20% on one Cl and 35% in all on three O nearby. The Si's 3 bonds to O, of 1.59 to 1.62 Å, lengthen by 0.05 Å, and its bond to Cl, of 2.19 Å, lengthens by 0.71 Å. A bond breaks between one Cl and one Si, which part from 2.19 to 2.90 Å.", "Lower forms of this crystal don't count as competing phases. So where a listed phase is only such a form with defects in it, as judged by its atoms' distances to their neighbours, its energy is raised by this crystal's height above that form. These energies put the crystal 38 meV per atom above its competing phases of other formulas, so it is taken as level with them, which narrows the chemical potentials' range or fixes them.", "The following capture's numbers are only for information, and aren't settled, since the energy of one of its two charges isn't. At a charge of 0 the defect can capture a hole from the valence-band top, which frees 4.47 eV. The atoms then move, by 5.2 amu^½ Å in mass-weighted distance, and give 2.49 eV to phonons, so the emission peaks at 1.98 eV. Of that relaxation, 0.47 eV is the correction for the cell's size, mostly for the ions' polarisation beyond it. The motion and its forces are only those within the cell. By the forces that set off that motion, the phonons' mean energy is 51 meV, and so the Huang–Rhys factor is 48. That makes the band 0.84 eV wide at half its height in the cold, and 0.97 eV at 300 K. The two states' parabolas cross 0.39 eV up, which is the classical barrier to capture without light. Any error in HSE06's gap passes into these energies.", "At a charge of 0 the electron is loosely trapped. In our tests such ones came out up to 1.1 eV deeper than in HSE06, so that charge's energy and levels aren't settled.", "These numbers aren't settled, and are only for information. The charges that came out stable are +1, 0 and −1. With the Fermi level at the valence-band top, the formation energy came out at 2.56 eV at a charge of 0. A localised carrier's energy is from an orbital of the distorted cell without it, and moves with its band edge from r²SCAN to HSE06. Counted from the valence-band top, the runs put the level (+1/0) at 4.47 eV and the level (0/−1) at 5.78 eV.", "Cl₂ and O₂ are taken as no richer than at 1000 K and 1 bar, and all else is at 0 K. With the Fermi level less than 1.90 eV above the valence-band top its energy is below zero, so it would form until it had pushed the Fermi level back. The supercell's shape and volume were held, and the strain around this Cl reaches its images, so the formation energies may be too high or too low.", "Only the nearest neighbours are listed, so longer bonds may be left out. HSE06 often makes so wide a gap too narrow, by a few tenths of an eV or, in the widest, by over 2 eV, so levels may lie further from one edge or both than is given, and one just inside the true gap may be missed. The edges' error also passes into the formation energies of charged states, and of those with a shallow or localised carrier.", "The remaining notes are on the crystal's structure and ground state.", "The crystal lies 66 meV per atom above another structure of this formula, a measured one (COD 9014297) in space group Pnma."]}, "run_times": {"this_property": ["Our DFT code, r²SCAN single point (14 atoms, 80 k-points): 6 s on 4 vCPUs (AMD EPYC).", "Our DFT code, HSE06 single point (14 atoms, 48 k-points): 13 s on 16 vCPUs (AMD EPYC).", "Our DFT code, r²SCAN single point with band energies (14 atoms, 150 k-points, bands at 4 k-points): 9 s on 4 vCPUs (AMD EPYC).", "Our DFT code, r²SCAN DFPT Γ-point phonons, permittivity and Born charges with their ground state (14 atoms, 80 k-points, further k-points of its own for the field's response): 19 s on 16 vCPUs (AMD EPYC).", "pydefect, finite-size charge corrections, 13 runs: 2 to 4 s each on 4 vCPUs, summing to 38 s.", "Its runs, timed or not, include those on the perfect crystal, and any on an element, but not those behind its hull of competing phases."]}}